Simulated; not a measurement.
{"formula": "B6O", "space_group": "R-3m", "property": "Seebeck coefficient against doping and temperature", "of": {"carriers": "holes"}, "method": {"name": "Boltzmann equation at a constant relaxation time, on HSE06's bands with spin–orbit coupling, as our own script fitted them to its levels and r²SCAN's", "program": "The DFT code and BoltzTraP2 26.3.1"}, "notes": ["BoltzTraP2 interpolated the bands from 228 k-points that symmetry leaves distinct, and misses further points near the edges by about 1 meV.", "Each mass is that of one parabolic band with as many holes and the same conductivity or Seebeck coefficient.", "The values without an axis are for grains of all orientations side by side.", "While one sign of carrier conducts, the coefficient depends on how the relaxation time changes with energy, and not on its length. The second set of values has scattering in proportion to the density of states, which in doped crystals missed measurements by more, nearly always falling short, and sometimes had the wrong sign.", "Doping only moves the Fermi level in the static crystal's bands, which is crude at 10²¹ per cm³. Phonon drag and polarons are left out, and whether the crystal can be so doped or so heated isn't calculated.", "The remaining notes are on the crystal's structure and ground state.", "The gap in r²SCAN is typically 20 to 30% too narrow, by our tests."], "caution": "Some of these results are doubtful; see the notes after them.", "structure": {"cell": {"a": 5.372, "c": 12.28}, "sites": [["B", "18h", 0.1105, 0.8895, 0.3875], ["B", "18h", 0.1581, 0.8419, 0.1404], ["O", "6c", 0, 0, 0.1218]], "relaxed_in": "r²SCAN", "starting_structure": "a measured one from the Crystallography Open Database"}, "values": {"net_doping_per_cm3": [1e+18, 1e+19, 1e+20, 1e+21], "seebeck_coefficient_microvolt_per_K": {"300 K": [489, 301, 149, 46], "600 K": [618, 421, 235, 97], "900 K": [690, 492, 300, 143]}, "seebeck_coefficient_with_scattering_by_density_of_states_microvolt_per_K": {"300 K": [370, 184, 77, 19], "600 K": [509, 315, 150, 37], "900 K": [587, 390, 206, 62]}, "seebeck_coefficient_by_axis_microvolt_per_K": {"a": {"300 K": [489, 301, 149, 45], "600 K": [616, 420, 234, 91], "900 K": [684, 486, 294, 133]}, "c": {"300 K": [489, 302, 149, 47], "600 K": [619, 423, 237, 103], "900 K": [695, 498, 306, 152]}}, "conductivity_over_relaxation_time_1e18_per_ohm_m_s": {"300 K": [0.054, 0.54, 5.2, 46], "600 K": [0.051, 0.51, 5.0, 45], "900 K": [0.048, 0.48, 4.7, 43]}, "conductivity_over_relaxation_time_by_axis_1e18_per_ohm_m_s": {"a": {"300 K": [0.042, 0.42, 4.1, 36], "600 K": [0.04, 0.4, 3.9, 35], "900 K": [0.037, 0.37, 3.6, 32]}, "c": {"300 K": [0.077, 0.77, 7.5, 67], "600 K": [0.073, 0.73, 7.2, 67], "900 K": [0.07, 0.7, 6.9, 65]}}, "fermi_level_below_the_valence_band_top_eV": {"300 K": [-0.07, 0.0, 0.08, 0.28], "600 K": [-0.21, -0.09, 0.04, 0.26], "900 K": [-0.39, -0.21, -0.02, 0.23]}, "conductivity_mass_in_electron_masses": {"300 K": [0.52, 0.53, 0.54, 0.61], "600 K": [0.55, 0.55, 0.56, 0.62], "900 K": [0.59, 0.59, 0.59, 0.65]}, "seebeck_mass_in_electron_masses": {"300 K": [0.97, 1.0, 1.3, 1.6], "600 K": [1.3, 1.3, 1.4, 1.7], "900 K": [1.5, 1.5, 1.6, 1.9]}, "highest_power_factor_over_relaxation_time_1e10_W_per_m_K2_s": {"300 K": 12, "600 K": 43, "900 K": 88}, "doping_at_that_power_factor_per_cm3": {"300 K": 2e+20, "600 K": 1e+21, "900 K": 1e+21}, "seebeck_coefficient_at_that_power_factor_microvolt_per_K": {"300 K": 114, "600 K": 97, "900 K": 143}, "with_a_coefficient_of_at_least_100_microvolt_per_K": {"highest_power_factor_over_relaxation_time_1e10_W_per_m_K2_s": {"600 K": 42}, "doping_at_that_power_factor_per_cm3": {"600 K": 9e+20}, "seebeck_coefficient_at_that_power_factor_microvolt_per_K": {"600 K": 101}}, "gap_of_these_bands_eV": 2.81}, "ground_state": {"method": "r²SCAN", "program": "dft", "energy_above_hull_meV_per_atom": 0, "magnetic_order": "none"}, "notes_on_the_results": {"notes": ["The bands are r²SCAN's, corrected by a fit to HSE06's own levels at 61 k-points. Near the edges the fit misses a point that is left out of it by about 3 meV, on average.", "The bands have a gap of 2.81 eV, against a gap of 2.13 eV in r²SCAN with spin–orbit coupling.", "Within 0.3 eV of their top, the valence bands have maxima at the zone-boundary point k = (0, 0, 1.5) (one valley) and at the zone-boundary point k = (0, 0.5, 1) (3 valleys, 0.06 eV lower). Here k is in the reciprocal axes of the conventional cell. Valleys with a barrier of under 15 meV between them count as one.", "The highest power factor is sought among the dopings of 10¹⁷ to 10²¹ per cm³ that give the coefficient the carriers' own sign, and leave the Fermi level within 0.5 eV of the gap. At 600 and 900 K it is still rising at one of those limits. At 600 K its coefficient is under 100 μV/K in size, so the carriers' own conduction of heat would leave a poor thermoelectric."], "on_the_method": {"known_error": "In our only tests with gaps over 1 eV in r²SCAN, on three oxides and TiCoSb, whose gaps reach 2.2 eV, it fell short of all 14 measured coefficients, typically by a third."}}, "run_times": {"this_property": ["r²SCAN+SOC single point with band energies, 4 runs (14 atoms, 108 k-points): from 6 s (bands at 49 k-points) to 13 s (bands at 159 k-points) on 16 vCPUs (AMD EPYC), summing to 36 s.", "Gaussian-process model of a hybrid's correction to the bands, 3 runs: 1 to 2 s each on 4 vCPUs, summing to 5 s.", "HSE06+SOC single point with band energies, 2 runs (14 atoms, 4×4×4 k-mesh, light settings): 53 s (bands at 28 k-points) and 54 s (bands at 20 k-points) on 16 vCPUs (AMD EPYC).", "BoltzTraP2, band interpolation and Boltzmann transport (14 atoms, 3 bands, 228 irreducible k-points): 4 s on 4 vCPUs (Intel Xeon).", "BoltzTraP2, band interpolation and search for valleys (14 atoms, 3 bands, 228 irreducible k-points): 2 s on 4 vCPUs (Intel Xeon).", "Together these used 39 vCPU-minutes."]}}